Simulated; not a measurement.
{"formula": "Sc2MgZr3", "space_group": "Cmcm", "property": "plasma frequency and Fermi velocity", "method": {"name": "r²SCAN", "program": "The DFT code and BoltzTraP2 26.3.1", "known_error": "In our tests on 28 metals, its plasma frequencies missed the measured ones by 13% in the median and were mostly too high, most of all in the magnets Fe and FeSn, at 1.7 and 2.6 times the measured."}, "notes": ["BoltzTraP2 interpolated the bands from 872 irreducible k-points. The sums over the Fermi surface are at 300 K, without spin–orbit coupling. The plasma frequency is Drude's, unscreened. All electrons are taken to have one mean free path λ, which isn't calculated. Correlations that make electrons heavier are left out.", "These are the figures of the magnetic order that is given, and can change much with that order.", "The remaining notes are on the crystal's structure and ground state.", "r²SCAN can give a metal moments that are too large, or that the real one lacks, and can choose the wrong order."], "values": {"plasma_frequency_eV": 2.15, "rms_fermi_velocity_1e5_m_per_s": 2.1, "resistivity_times_mean_free_path_1e-16_ohm_m2": 24.4, "lowest_plasma_frequency_eV": 1.89, "highest_plasma_frequency_eV": 2.31, "resistivity_times_mean_free_path_along_best_axis_1e-16_ohm_m2": 22.0, "resistivity_times_mean_free_path_along_worst_axis_1e-16_ohm_m2": 29.5, "spin_polarisation_of_current_percent": 18}, "structure": {"cell": {"a": 4.582, "b": 13.498, "c": 9.171}, "sites": [["Sc", "4a", 0, 0, 0], ["Sc", "4c", 0, 0.1673, 0.25], ["Mg", "4c", 0, 0.5004, 0.25], ["Zr", "4c", 0, 0.8295, 0.25], ["Zr", "8f", 0, 0.3274, 0.0053]], "relaxed_in": "r²SCAN", "starting_structure": "a calculated one from the Alexandria database"}, "ground_state": {"method": "r²SCAN", "program": "dft", "energy_above_hull_meV_per_atom": 68, "magnetic_order": "ferromagnetic"}, "notes_on_the_results": {"notes": ["The plasma frequency is 2.31 eV along c, 2.23 along a and 1.89 along b, with a root mean square of 2.15.", "The resistivity times λ is 22.0 × 10⁻¹⁶ Ω m² along c, 23.0 along a and 29.5 along b, with a harmonic mean of 24.4.", "The mean plasma frequency is 1.65 eV for the majority spin and 1.38 eV for the minority spin, which add in squares. In these sums the two spins have 0.58 and 0.36 states per eV and atom, with root-mean-square velocities of 2.06 and 2.17 × 10⁵ m/s. With one relaxation time, the current's spin polarisation is 18%, in favour of the majority spin."]}, "run_times": {"this_property": ["r²SCAN single point with band energies, 8 runs (12 atoms, 400 k-points, spin-polarised): from 40 s (bands at 60 k-points) to 82 s (bands at 320 k-points) on 16 vCPUs (AMD EPYC), summing to 8.4 min.", "BoltzTraP2, band interpolation and Boltzmann transport, 4 runs (12 atoms): from 5 s (20 bands, 60 irreducible k-points) to 9 s (23 bands, 872 irreducible k-points) on 4 vCPUs (AMD EPYC), summing to 27 s.", "Together these used 2.3 vCPU-hours."]}}